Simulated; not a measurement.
{"formula": "PrZr3F15", "space_group": "R3m", "property": "surface energy and band edges", "of": {"face": "(0 2 -2 1)", "terminations": ["3 F (out of 4 F), with 2 F at 1.34 Å beneath it as cut", "F (out of 4 F), with 2 F at 0.41 Å beneath it as cut"]}, "method": {"name": "r²SCAN on a slab", "program": "our DFT code"}, "notes": ["The cut shares one plane's atoms unevenly between the two sides, and a face that ends in a whole plane can have very different values.", "The cut breaks 5.9 Pr–F (2.36 to 2.43 Å) and 3.0 Zr–F (2.18 Å) bonds per nm², for the two new faces together.", "The slab's two sides differ, so its energy and stress are their means, and any pair of numbers is in the order of the terminations.", "The slab is bare and stoichiometric. A learned potential (PET-OMat) chose its cut.", "The remaining notes are on the crystal's structure and ground state.", "Pr is calculated as trivalent, with its 4f electrons held in the core, so their moment and levels are left out. Its PAW file is pslibrary's, regenerated with an added f projector that was set by agreement with VASP.", "Pr's filled 4f level can really lie above the anions' bands, and narrow the gap greatly.", "The gap in r²SCAN is usually too narrow, unless a real 4f level lies inside it."], "caution": "Some of these results are doubtful; see the notes after them.", "values": {"mean_surface_energy_J_per_m2": null, "ionisation_energy_eV": null, "electron_affinity_eV": null}, "structure": {"cell": {"a": 12.355, "c": 6.183}, "sites": [["Pr", "3a", 0, 0, 0.0016], ["Zr", "9b", 0.1439, 0.8561, 0.496], ["F", "9b", 0.0741, 0.9259, 0.2868], ["F", "9b", 0.0794, 0.9206, 0.7359], ["F", "9b", 0.2197, 0.7803, 0.6797], ["F", "18c", 0.0803, 0.3748, 0.2725]], "relaxed_in": "r²SCAN", "starting_structure": "a measured one from the Crystallography Open Database", "slab": {"atoms": 95, "thickness_A": 20.2, "surface_cell": {"a": 8.24, "b": 8.24, "gamma": 97.2}}}, "ground_state": {"method": "r²SCAN", "program": "our DFT code", "energy_above_hull_meV_per_atom": 16, "magnetic_order_without_4f_moments": "none"}, "notes_on_the_results": {"notes": ["As cut, the slab has an electric field inside, from a polar cut or from charge that passes between its sides, and it wasn't relaxed. Another termination of this face needn't have one. Such a field tilts a slab's levels, and makes its energy depend on its thickness. So its figures are unreliable, and none is given as a value."], "on_the_method": {"known_error": "None applies, since it gives no value."}}, "run_times": {"this_property": ["The learned potential PET-OMat, first guess at the structure, which DFT may not use (19 atoms): 8 s on 4 vCPUs (AMD EPYC).", "The learned potential PET-OMat, screening and relaxations of candidate slabs, 5 runs (at most 128 atoms): from 2.2 min (1 face) to 11 min (13 faces) on 16 vCPUs, summing to 24 min.", "Our DFT code, r²SCAN relaxation in a fixed cell (38 atoms, 9 k-points, cell with vacuum, 7 steps): 45 s on 16 vCPUs (Intel Xeon).", "Our DFT code, r²SCAN single point, 8 runs: from 33 s (38 atoms, 12 k-points, cell with vacuum) to 11 min (114 atoms, 35 k-points, cell with vacuum) on 16 vCPUs (Intel Xeon), summing to 22 min.", "Our DFT code, r²SCAN single point, 5 runs (19 atoms): from 16 s to 32 s (both of those: 54 k-points) on 4 vCPUs (Intel Xeon), summing to 2.1 min.", "Our DFT code, r²SCAN single point with band energies, 2 runs (19 atoms, bands at 1 k-point): 12 s (3×3×3 k-mesh) and 15 s (28 k-points) on 4 vCPUs (Intel Xeon).", "Our DFT code, HSE06 single point with band energies (19 atoms, 3×3×3 k-mesh, bands at 3 k-points): 59 s on 16 vCPUs (Intel Xeon).", "Together these used 13 vCPU-hours.", "These runs were for 6 cuts of its faces together."]}}